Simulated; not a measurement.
{"formula": "Ag2CuAsO4", "space_group": "P1", "property": "point defect", "of": {"defect": "N on O's site", "site": ["O", "1a", 0.0924, 0.2628, 0.2618]}, "method": {"name": "HSE06 supercell at one k-point, with the atoms held where r²SCAN left them after a search in PBEsol, and corrected for its size", "program": "VASP 6.6.1, with our DFT code for the band gap and the permittivities, and pydefect 0.10.1 for the correction", "known_error": "Only two deep acceptors' levels were checked, which were 0.06 and 0.13 eV deeper than measured."}, "notes": ["Only the nearest neighbours are listed, so longer bonds may be left out.", "The remaining notes are on the crystal's structure and ground state.", "r²SCAN binds monovalent Cu in oxides too weakly against divalent Cu and the metal, by about 0.1 eV for each Cu atom in our test against measurement. So it makes Cu₂O unstable against CuO and Cu, though the real one is stable.", "r²SCAN puts Cu's and Ag's filled d levels too high, so such a compound's gap is typically 0.8 to 1.5 eV too narrow, and can close."], "caution": "Some of these results are doubtful; see the notes after them.", "values": {"host_band_gap_eV": 1.1, "stable_charges": [0, -1], "transition_levels": [{"charges": "0/-1", "above_valence_band_eV": 0.82, "below_conduction_band_eV": 0.28}]}, "structure": {"cell": {"a": 4.998, "b": 5.058, "c": 5.294, "alpha": 63.7, "beta": 64.95, "gamma": 85.22}, "sites": [["Ag", "1a", 0, 0, 0], ["Ag", "1a", 0.1661, 0.7502, 0.5344], ["Cu", "1a", 0.3814, 0.6061, 0.9755], ["As", "1a", 0.7407, 0.3126, 0.4837], ["O", "1a", 0.0924, 0.2628, 0.2618], ["O", "1a", 0.5272, 0.9908, 0.6308], ["O", "1a", 0.6147, 0.5976, 0.2576], ["O", "1a", 0.753, 0.3794, 0.7667]], "relaxed_in": "r²SCAN", "starting_structure": "a calculated one from the Alexandria database"}, "ground_state": {"method": "r²SCAN", "program": "our DFT code", "energy_above_hull_meV_per_atom": 71, "magnetic_order": "none"}, "notes_on_the_results": {"notes": ["Charges from +1 to −1 were calculated, in a supercell of 64 atoms whose images lie 10.1 Å apart. There, at one mean-value k-point, away from Γ, VASP relaxed ten defect structures with PBEsol, and then, with r²SCAN, the best at each charge that the defect held. A relaxation stops, often at its first step in the second functional, once it is predicted to gain under 4 meV more in the first or 8 meV in the second, and that gain is counted. One that runs out of steps may have up to 50 meV left. The size correction (after Kumagai and Oba) uses a static permittivity of 10.7 to 12.7 by axis. Of three sites it is on the one that is lowest at a charge of −1, by 0.12 and 0.29 eV in PBEsol. Its other charges were started only there, and on another site its levels may differ. Of the four sites that O has, only three were calculated.", "VASP then ran HSE06 on two of the defect's structures and on the perfect cell, with the atoms held. Those are the states that were stable in r²SCAN or might become so, and the hybrid hasn't tested any other charge. The valence-band top is the perfect cell's highest level, moved by r²SCAN's step from its k-point to the true top, and the gap of 1.1 eV is HSE06's by our DFT code.", "As the Fermi level rises through the gap, the defect's charge goes from 0 to −1. (0/−1) lies 0.82 eV above the valence-band top and 0.28 eV below the conduction-band bottom. No positive state was found to be stable in the gap.", "Counting from the valence-band top, the study from r²SCAN's energies, in the same gap, has (0/−1) at 0.28 eV.", "At a charge of −1, it has 1 As at 1.76 Å, 1 Cu at 1.86 Å and 2 Ag at 2.23 to 2.28 Å, where O had 1 As at 1.72 Å and 1 Cu at 1.91 Å. At a charge of 0, with one unpaired electron and 49% of the atoms' spin on one Cu, it has 1 As at 1.77 Å, 1 Cu at 1.85 Å and 2 Ag at 2.24 to 2.28 Å, where O had 1 As at 1.72 Å, 1 Cu at 1.91 Å and 1 Ag at 2.43 Å.", "At a charge of 0, HSE06 leaves a force of 0.7 eV/Å, net of any in the perfect cell, on an atom, so that state might gain up to some tenths of an eV by relaxing."]}, "run_times": {"this_property": ["Our DFT code, r²SCAN single point (8 atoms, 100 k-points): 7 s on 4 vCPUs (Intel Xeon 6975P-C).", "Our DFT code, HSE06 single point with band energies (8 atoms, 150 k-points, bands at 2 k-points): 2.1 min on 16 vCPUs (AMD EPYC).", "Our DFT code, r²SCAN single point with band energies (8 atoms, 180 k-points, bands at 4 k-points): 24 s on 4 vCPUs (Intel Xeon 6975P-C).", "Our DFT code, r²SCAN DFPT Γ-point phonons, permittivity and Born charges with their ground state (8 atoms, 216 k-points, further k-points of its own for the field's response): 1.9 min on 16 vCPUs (AMD EPYC).", "pydefect, finite-size charge corrections, 10 runs: 2 to 4 s each on 4 vCPUs, summing to 24 s.", "Its runs, timed or not, include those on the perfect crystal, and the semilocal search for the defect's structures."]}}